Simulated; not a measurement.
{"formula": "Ca2Mg3Pd4", "space_group": "Cmce", "property": "electric field gradients and quadrupole couplings", "method": {"name": "r²SCAN", "program": "our DFT code", "known_error": "In our tests on 74 crystals, 83 quadrupole couplings of various elements lay typically 10% from the measured ones, and within 25% four times in five, though small ones can be far off."}, "notes": ["The gradients are for atoms at rest. Vzz is the tensor's principal value of largest size. A coupling is the size of eQVzz/h, for the isotope's tabulated quadrupole moment Q (Stone, IAEA, INDC(NDS)-0833, 2021). A site's number counts its element's sites in the structure's order."], "caution": "Some of these results are doubtful; see the notes after them.", "values": {"sites": {"Ca": {"Vzz_1e21_V_per_m2": 1.3, "asymmetry": 0.34, "isotope": "43Ca", "quadrupole_coupling_size_MHz": 1.28, "highest_NQR_line_MHz": 0.272}, "Mg1": {"Vzz_1e21_V_per_m2": -2.15, "asymmetry": 0.14, "Vzz_axis": "at 36° to its shortest bond (to Pd)", "isotope": "25Mg", "quadrupole_coupling_size_MHz": 10.4, "highest_NQR_line_MHz": 3.09}, "Mg2": {"Vzz_1e21_V_per_m2": -0.46, "asymmetry": 0.67, "Vzz_axis": "along b (towards a neighbouring Pd)", "isotope": "25Mg", "quadrupole_coupling_size_MHz": 2.21, "highest_NQR_line_MHz": 0.619}, "Pd1": {"Vzz_1e21_V_per_m2": -10.4, "asymmetry": 0.62, "isotope": "105Pd", "quadrupole_coupling_size_MHz": 167, "highest_NQR_line_MHz": 47.0}, "Pd2": {"Vzz_1e21_V_per_m2": -7.81, "asymmetry": 0.57, "isotope": "105Pd", "quadrupole_coupling_size_MHz": 125, "highest_NQR_line_MHz": 35.4}}}, "structure": {"cell": {"a": 5.903, "b": 16.361, "c": 7.351}, "sites": [["Ca", "8f", 0, 0.1018, 0.4128], ["Mg", "4a", 0, 0, 0], ["Mg", "8e", 0.25, 0.2686, 0.25], ["Pd", "8e", 0.25, 0.4311, 0.25], ["Pd", "8f", 0, 0.1673, 0.0231]], "relaxed_in": "r²SCAN", "starting_structure": "a calculated one from the Alexandria database"}, "ground_state": {"method": "r²SCAN", "program": "our DFT code", "energy_above_hull_meV_per_atom": 61, "magnetic_order": "none"}, "notes_on_the_results": {"notes": ["The gradient at Pd1 and Pd2 is what is left of large parts that cancel. In our repeats of gradients over 0.3 × 10²¹ V/m² that passed our other checks, our DFT code's and VASP's sizes differed by over a quarter at 3 of 36 sites of Pd and 12 of 55 of Pt.", "At Ca, Pd1 and Pd2, a coarser mesh of k-points may change the gradient by up to a quarter, or by 0.04 × 10²¹ V/m² where it is small."]}, "run_times": {"this_property": ["Our DFT code, r²SCAN single point with electric field gradients, 2 runs (18 atoms): 23 s (240 k-points) and 45 s (576 k-points) on 16 vCPUs (Intel Xeon)."]}}